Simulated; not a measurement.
{"formula": "Ag2HgSiTe4", "space_group": "I-42m", "property": "electric field gradients and quadrupole couplings", "method": {"name": "r²SCAN+rVV10", "program": "dft", "known_error": "These runs use's own PAW data, which differ from the ground state's."}, "notes": ["The gradients are for atoms at rest. Vzz is the tensor's principal value of largest size. A coupling is the size of eQVzz/h, for the isotope's tabulated quadrupole moment Q (Stone, IAEA, INDC(NDS)-0833, 2021).", "Spin–orbit coupling is left out, which can move the gradients at and beside Hg and Te. In our tests it moved some heavy elements' by next to nothing, and Bi's in Bi₂Se₃ by over half.", "We haven't compared a gradient at Hg with measurement, so the known error doesn't cover it.", "The remaining notes are on the crystal's structure and ground state.", "r²SCAN+rVV10 puts Cu's and Ag's filled d levels too high, so such a compound's gap is typically 0.6 to 1.1 eV too narrow, and can close.", "With spin–orbit coupling a gap in r²SCAN+rVV10 is usually too narrow, so it needn't be nearer the real one than the gap without."], "values": {"sites": {"Ag": {"Vzz_1e21_V_per_m2": -2.46, "asymmetry": 0.0}, "Hg": {"Vzz_1e21_V_per_m2": 12.0, "asymmetry": 0.0, "Vzz_axis": "along c", "isotope": "201Hg", "quadrupole_coupling_size_MHz": 112, "highest_NQR_line_MHz": 56.0}, "Si": {"Vzz_1e21_V_per_m2": -0.078, "asymmetry": 0.0}, "Te": {"Vzz_1e21_V_per_m2": 39.0, "asymmetry": 0.75}}}, "structure": {"cell": {"a": 6.281, "c": 12.567}, "sites": [["Ag", "4d", 0, 0.5, 0.25], ["Hg", "2a", 0, 0, 0], ["Si", "2b", 0, 0, 0.5], ["Te", "8i", 0.227, 0.227, 0.3779]], "relaxed_in": "r²SCAN+rVV10", "starting_structure": "a calculated one, made by putting other elements into a structure from the Materials Project or the Crystallography Open Database and relaxing it with the learned potential PET-OMat"}, "ground_state": {"method": "r²SCAN+rVV10", "program": "dft", "energy_above_hull_meV_per_atom": 15, "magnetic_order": "none"}, "run_times": {"this_property": ["r²SCAN+rVV10 single point with electric field gradients (8 atoms, 147 k-points): 19 s on 4 vCPUs (Intel Xeon)."]}}